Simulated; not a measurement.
{"formula": "Sr3W2O9", "space_group": "C2/c", "property": "barrier to an ion's migration", "of": {"ion": "Sr", "charge": 2, "mechanism": "vacancy", "path": "the easiest"}, "method": {"name": "HSE06 in a supercell, on paths from nudged elastic bands in the learned potential PET-MAD", "program": "The DFT code, with UPET 0.3.1 and ASE 3.30 for the paths", "known_error": "In our tests on 21 barriers of charged defects in insulators, nearly all of them vacancies, HSE06 missed the measured one by 0.16 eV on average and was too low in 17, where r²SCAN missed by 0.13 eV."}, "notes": ["The barrier is the least energy, above the lowest form of one isolated vacancy, at which the hops that were found join into an endless path. The energy to make the vacancy, its binding to other defects, and zero-point motion are left out.", "The supercell has 84 atoms and repeats every 9.7 Å, with the crystal's lattice held. The vacancy is made by removing Sr²⁺, against a uniform background charge, so no polaron goes with it. The lattice is r²SCAN's, and HSE06's own could give another barrier. The potential has no notion of charge, so its own energies may be those of another charge.", "The potential's own figures come from structures that the learned potential PET-MAD relaxed and DFT didn't. The potential was trained on r²SCAN, and has no notion of charge.", "HSE06 samples the supercell's whole zone with one special k-point.", "Within one search, any second potential only recalculates the energies, with no atom moved, and its figures aren't given here.", "An element's sites are numbered in the order in which the structure lists them.", "The search follows a limited number of forms and hops, and can miss a lower path.", "Fixed settings of the search for hops, unless a run says otherwise: BFGS relaxes the defect's forms to 0.015 eV/Å or for 150 steps, whichever comes first. Each hop is first relaxed halfway along, in up to 5 of the roomiest ways past the atoms in between. Only hops that may bear on a barrier, and a few more, get a band, by one of those ways. Another way gets one only if its middle lies below that band's top, so a lower way can be missed. A band starts with 5 to 9 images between its ends, and has springs of 1 eV/Å² and the improved tangent. FIRE moves it to 0.3 eV/Å or for 25 steps, and then, with its top image climbing and looser limits for the others, to 0.04 eV/Å or for 80 steps. A band that passes a resting place is split there. A top image that hasn't settled is then moved on its own, by BFGS. A hop is given up if its ends relax to other places, if over 0.12 eV/Å is left on its top image, or if an atom jumps over 2.2 Å between images. In a larger cell BFGS relaxes each form and saddle to 0.01 eV/Å or for 110 steps, with a saddle kept from moving along its band. Any band still running 120 minutes into the search is stopped, and so is any relaxation at 180 minutes.", "Fixed settings of DFT's correction of a hop: it takes up to 10 quasi-Newton steps, which start from the potential's force constants and move no atom over 0.2 Å. They end once the next is predicted to change the energy by under 0.02 eV, or 0.06 after the last that is allowed, and that change is added. A saddle whose first forces reach 0.15 eV/Å (rms) is also tested by a step off it, if any step is left. HSE06 takes its own such steps after the semilocal functional's, from that one's geometry and force constants wherever it has settled the cell.", "The values leave out spin–orbit coupling.", "The remaining notes are on the crystal's structure and ground state.", "The measured crystal that matches it was made under high pressure, and may be only metastable at normal pressure.", "In a wide-gap oxide of Ti, V, Nb, Ta, Mo or W, the gap in r²SCAN is typically 0 to 15% below the measured edge of absorption, by our tests."], "caution": "Some of these results are doubtful; see the notes after them.", "values": {"barrier_eV": 0.87, "path_crosses_the_crystal": "along ⟨110⟩, or along a like direction in a separate row", "hops_calculated_in_DFT": [{"between": "Sr2 and Sr2", "length_Å": 3.64, "saddle_above_the_lowest_form_eV": 0.82}, {"between": "Sr2 and Sr2", "length_Å": 3.65, "saddle_above_the_lowest_form_eV": 0.87}], "neighbours_of_the_moving_ion": {"at_the_limiting_saddle": "4 O at 2.33 to 2.36 Å, 6 more O at 3.04 to 3.47 Å and 4 W at 3.50 to 3.72 Å", "nearest_other_atom_there": "O at 3.63 Å", "nearest_O_there_had_they_not_moved": "1.86 to 2.22 Å", "nearest_O_when_it_is_on_its_lattice_site": "9 at 2.58 to 3.01 Å"}, "by_the_learned_potential_alone": {"barrier_without_size_correction_eV": null, "energies_along_the_limiting_hop_without_size_correction_eV": [0.0, 0.09, 0.25, 0.99, 0.25, 0.1, 0.0], "limiting_hop_bows_by_Å": 0.0}}, "structure": {"cell": {"a": 9.666, "b": 5.585, "c": 13.778, "beta": 103.15}, "sites": [["Sr", "4e", 0, 0.2405, 0.25], ["Sr", "8f", 0.1036, 0.2517, 0.5629], ["W", "8f", 0.1988, 0.259, 0.844], ["O", "4e", 0, 0.7472, 0.25], ["O", "8f", 0.1163, 0.2061, 0.0906], ["O", "8f", 0.1202, 0.4829, 0.9124], ["O", "8f", 0.158, 0.0075, 0.4061], ["O", "8f", 0.2441, 0.4295, 0.2614]], "relaxed_in": "r²SCAN", "starting_structure": "a measured one from the Crystallography Open Database"}, "ground_state": {"method": "r²SCAN", "program": "dft", "energy_above_hull_meV_per_atom": 17, "magnetic_order": "none"}, "notes_on_the_results": {"notes": ["As the potential relaxes it in this supercell, without DFT, the vacancy is lowest at Sr2. It is 0.81 eV higher at Sr1.", "The barrier isn't corrected for the strain between the defect and its periodic copies, which is often worth 0.1 eV. The potential's correction, from a cell of 252 atoms (15.9 Å), wasn't applied, since its energies shift there against each other by up to 0.39 eV, which is more than strain would explain, so the cell's size may matter more than usual. By a sum over point charges, the charge's interaction with its copies makes the barrier too high by about 0.8 eV divided by the static permittivity, which wasn't calculated.", "For comparison, r²SCAN by the DFT code puts the limiting saddle 1.04 eV above the same form of the vacancy, in the same supercell, where HSE06 has 0.87.", "On the vacancy as r²SCAN had relaxed it, HSE06 found forces of 0.36 eV/Å (rms), and took 1 step, which moved atoms by up to 0.06 Å. On the saddle as r²SCAN had relaxed it, HSE06 found forces of 0.35 eV/Å (rms), and took 1 step, which moved atoms by up to 0.06 Å.", "Of 12 candidate hops, the potential has a finished band for 7. With no correction for the cell's size, it has the limiting hop's top at 0.99 eV. The lowest hops that this calculation left to the potential are one from Sr2 to Sr2, of 3.62 Å, with its top at 1.27 eV; one from Sr2 to Sr1, of 4.11 Å, at 3.43 eV; one from Sr2 to Sr1, of 4.05 Å, at 3.69 eV.", "HSE06's barrier was sought only for the easiest path. In the semilocal functional, the easiest path takes 1.04 eV, and joining hops into one network in all three directions takes 3.59 eV, by a calculation that rests partly on structures which only the potential relaxed.", "The potential's own barrier has no value, since the top of a hop that may decide the barrier changes from 0.99 to 1.18 eV between supercells of 84 and 252 atoms. Taken as they stand, its energies give 0.99 eV in this supercell."]}, "run_times": {"this_property": ["HSE06 single point, 9 runs: from 13 s (28 atoms, 9 k-points) to 2.6 min (83 atoms, 1 k-point, charged cell) on 16 vCPUs, summing to 9.1 min.", "r²SCAN single point, 8 runs: from 8 s (28 atoms, 9 k-points) to 34 s (83 atoms, 1 k-point, charged cell) on 4 vCPUs (AMD EPYC), summing to 3.8 min.", "The learned potential PET-MAD, relaxations and nudged elastic bands for a vacancy's hops, then single points of the smaller cell in PET-OMat (83 atoms, at least 7 paths, minima and saddles relaxed again with 251 atoms): 16 min on 16 vCPUs (AMD EPYC).", "The learned potential PET-MAD, finite-difference Hessian to precondition DFT's steps, 3 runs (83 atoms): 2.5 to 2.7 min each on 4 vCPUs (AMD EPYC), summing to 7.7 min.", "Together these used 7.4 vCPU-hours."]}}